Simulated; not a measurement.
{"title": "HF turning OH into H₂O, with a second HF as the proton's relay, on hydroxylated monoclinic ZrO₂(001), with 7.5 bridging OH per nm²", "sort": "an anion's removal by an acid", "process": "chemical etching, by neutral molecules or atoms in a vacuum, with no ions, light or solvent", "equation": "*Zr + *OH + HF(g) + HF(g) → *Zr–F + HF(g) + H₂O(g)", "notation": "A star marks an atom that is bound to the rest of the solid, a dot a dangling bond, and (g) one molecule or atom in the gas.", "surface": "hydroxylated monoclinic ZrO₂(001), with 7.5 bridging OH per nm².", "molecules": ["HF, hydrogen fluoride"], "series": [{"series": "A molecule parts over two of the surface's atoms (the etchant: HF; the surface: hydroxylated monoclinic ZrO₂(001), with 7.5 bridging OH per nm²; the atoms to which its halves are drawn: Zr and OH)", "what_changes": "the proton's relay", "here": "HF"}, {"series": "A molecule parts over two of the surface's atoms (the etchant: HF; the proton's relay: HF; the atoms to which its halves are drawn: a cation and OH)", "what_changes": "the surface and its site", "here": "hydroxylated monoclinic ZrO₂(001), with 7.5 bridging OH per nm²; Zr and OH"}], "method": {"slab": "The slab was cut from the bulk crystal, with 4 trilayers, of which the lowest is held. Water was split on it, at places that were sought with the learned potential PET-MAD and ranked in r²SCAN+rVV10. Its back has the same ending, which is held too. For this record DFT relaxed all but the 36 held atoms of the slab's 120 (Zr₃₂H₁₆O₇₂), in a periodic cell of 10.26 by 10.46 Å at 90° (1.07 nm²) that is 27.5 Å high. The cell's sides and the held atoms' places were set beforehand, with our DFT code, another plane-wave PAW code.", "dft": "Plane-wave PAW DFT in VASP 6.6.1, with a cutoff of 500 eV, the Γ point alone, Gaussian smearing of 0.01 eV and a dipole correction. Each gas is one molecule in a box, at the same cutoff. The PAW datasets are VASP's F_GW_new, H_GW, O_GW_new and Zr_sv_GW, whose projectors are applied in real space on slabs. Structures were converged on r²SCAN+rVV10's own forces, to 0.03 eV/Å unless a doubt says otherwise, by our optimiser, in which a learned potential only chooses the next point. Each energy is then a single point from a fresh start, with its total moment held at a whole number. Where a closed shell on a slab had orbitals that polarise easily, or a narrow gap, a start with opposed moments was tried too, and a triplet if that won, if the gap was narrow or, in r²SCAN+rVV10, if one atom had filled and empty levels close together. A molecule with a small gap was tried at other total moments. Other methods began from r²SCAN+rVV10's moments, and on a slab kept an open shell's total. The lowest state is given, and that search can miss a lower one. The values in HSE06-D3(BJ), rev-vdW-DF2 and RPBE are such single points on r²SCAN+rVV10's structures, and not those methods' own minima or saddles. RPBE has no dispersion term, so can put a state that dispersion binds, as it does a large adsorbed molecule, far too high. Short launches in RPBE start each run, seed its spins, and print the charges of r²SCAN+rVV10's orbitals, which they then hold still. Their energies and forces, of which VASP can warn, aren't used. HSE06's exact exchange is on VASP's coarser grid (PRECFOCK = Fast), which by an estimate puts about 1% of such cases off by 0.02 to 0.05 eV, or over 10% of a small value.", "search": "Paths were searched with the potential PET-MAD (PET-MAD-S 1.6, learned from r²SCAN without spin), with D3(BJ) added. From 7 choices of reacting atoms it relaxed 170 poses with the bonds half made, tried to climb from 21 of them to saddles, and drove the bonds from 16 other starts, and found 19 paths, repeats included. The choices were of these sorts: over two bonded atoms; over two atoms that aren't bonded. One of the lowest paths was then tried in DFT. A lower path, or another reaction altogether, may exist. Any barrier between the gas and the path's start wasn't searched for in DFT. Beside those counts, a second search from 30 new starts, with another learned potential, offered DFT two further paths. The lowest product was also sought by a second search, from new starts.", "zero_point_terms": "They are harmonic, from the vibrations of 14 atoms at and around the reacting bonds, with all the others held. DFT's are from central differences of 0.03 Å, which soften the turning of an X–H, so that a free H₂'s or HF's reads up to about 200i cm⁻¹. "}, "known_errors": ["This sort of step hasn't been checked against measurements. Where 17 saddles from the same search were set against experiments, mostly for small molecules on silicon and metals, r²SCAN+rVV10's energy from the gas was off by 0.38 eV on average (70% of their mean size), and too low in 16. These checks, and any counts of repeated searches, are from calculations in our DFT code, another code. The quickest 26 of 28 steps that were searched afresh in both codes had the same sort of outcome, though in one a search found only a part of the path. Their r²SCAN+rVV10 barriers and other energies differed by a mean 0.018 eV (under 2%), and by at most 0.05 eV but for two reaction energies (0.13 and 0.28 eV), whose searches probably found different products. The other 2 weren't compared.", "In a random 44 steps with a whole barrier, a harder search from another seed moved that by a mean 0.04 eV (3%), and lowered no highest saddle by over 0.05 eV, but in two it found only a barrier 0.3 or 0.5 eV (5 or 48%) higher. Of eight with a partial or stray path, it lowered one by 1.05 eV (75% of those barriers' mean). Of 11 with no barrier, it gave a saddle in one. ", "Energies are electronic ones, extrapolated to no smearing, with no zero-point, thermal or entropy terms and no spin–orbit coupling. They hold for this slab and coverage, and the slab's size wasn't varied for this case."], "reacting_bonds": {"mechanism_searched": "The molecule's F goes to Zr. Its H goes to OH, which leaves as H₂O. The proton goes by way of a second HF, which takes it and gives up one of its own.", "site_and_mechanism": "over two bonded atoms", "bonds_to_form": ["Zr97–F121", "F123–H122", "O114–H124"], "bonds_to_break": ["F121–H122", "F123–H124"], "bonds_free_to_break_or_stay": ["O114–Zr94", "O114–Zr97"]}, "outcome": "No barrier was found along this path. DFT followed it downhill to the reacted state. It starts 0.66 eV below the reactants apart, with the gas's nearest atom 2.3 Å from one of the surface's. The gas can also stay whole, as the adsorbed complex, and the barrier from that is unknown. The step's largest rise is from the path's end to the products apart.", "values": [{"quantity": "barrier from the path's start to its end", "definition": "No saddle was found, in r²SCAN+rVV10. The other methods didn't test that.", "eV": {"r²SCAN+rVV10": 0.0}}, {"quantity": "largest rise", "definition": "Each method's own largest rise from one state to a later one, between the reactants and the products, among the states that it calculated. In r²SCAN+rVV10 it's from the path's end to the products apart. In r²SCAN+rVV10 its surface after the step lies 0.68 eV above the lowest product found, so a better way to the gas may need up to that much less.", "eV": {"r²SCAN+rVV10": 2.04, "HSE06-D3(BJ)": 1.83, "rev-vdW-DF2": 1.77, "RPBE": 0.74}, "agreement": "The slab's 3 methods with dispersion span 0.27 eV, or 13% of r²SCAN+rVV10's value.", "zero_point_term_to_add_eV": {"r²SCAN+rVV10": -0.19}}, {"quantity": "adsorption energy", "definition": "The energy of the adsorbed complex less that of the reactants apart. It's negative where the gas binds, before it reacts. Only places near the reacting sites were searched.", "eV": {"r²SCAN+rVV10": -1.45, "HSE06-D3(BJ)": -1.23, "rev-vdW-DF2": -1.26, "RPBE": -0.56}, "agreement": "The slab's 3 methods with dispersion agree on the sign, and span 0.22 eV, or 15% of r²SCAN+rVV10's value. RPBE, without dispersion, has the same sign as r²SCAN+rVV10.", "zero_point_term_to_add_eV": {"r²SCAN+rVV10": 0.14}}, {"quantity": "reaction energy", "definition": "The energy of the products apart less that of the reactants apart. It's negative where the step releases energy. The surface after was relaxed from this path's end, and may not be in its lowest form.", "eV": {"r²SCAN+rVV10": 0.18, "HSE06-D3(BJ)": 0.16, "rev-vdW-DF2": 0.11, "RPBE": -0.29}, "agreement": "The slab's 3 methods with dispersion agree on the sign, and span 0.07 eV, or 39% of r²SCAN+rVV10's value. RPBE, without dispersion, has the opposite sign to r²SCAN+rVV10.", "zero_point_term_to_add_eV": {"r²SCAN+rVV10": 0.01}}, {"quantity": "reaction energy to the lowest product found", "definition": "The same equation's energy, to the lowest product of a separate search over sites and conformers, which a learned potential proposed and DFT relaxed. No path to that product was calculated. This case's series take this value. Its route or site: over two bonded atoms. In it Zr94 is bonded to O108, O90, F121, O103, O86, O78 and O82; Zr97 is bonded to O105, O92, O86, F121, O102 and O81; F121 is bonded to Zr97 and Zr94.", "eV": {"r²SCAN+rVV10": -0.49, "HSE06-D3(BJ)": -0.43, "rev-vdW-DF2": -0.46, "RPBE": -0.59}, "agreement": "The slab's 3 methods with dispersion agree on the sign, and span 0.06 eV, or 12% of r²SCAN+rVV10's value. RPBE, without dispersion, has the same sign as r²SCAN+rVV10."}, {"quantity": "reaction energy before anything leaves", "definition": "The energy of the path's end less that of the reactants apart.", "eV": {"r²SCAN+rVV10": -1.86, "HSE06-D3(BJ)": -1.66, "rev-vdW-DF2": -1.66, "RPBE": -1.03}, "agreement": "The slab's 3 methods with dispersion agree on the sign, and span 0.20 eV, or 11% of r²SCAN+rVV10's value. RPBE, without dispersion, has the same sign as r²SCAN+rVV10.", "zero_point_term_to_add_eV": {"r²SCAN+rVV10": 0.2}}, {"quantity": "desorption energy of what leaves", "definition": "The energy of the products apart less that of the path's end. It includes the surface's relaxation afterwards, and no barrier to it was searched for. In r²SCAN+rVV10 its surface after the step lies 0.68 eV above the lowest product found, so a better way to the gas may need up to that much less.", "eV": {"r²SCAN+rVV10": 2.04, "HSE06-D3(BJ)": 1.83, "rev-vdW-DF2": 1.77, "RPBE": 0.74}, "agreement": "The slab's 3 methods with dispersion agree on the sign, and span 0.27 eV, or 13% of r²SCAN+rVV10's value. RPBE, without dispersion, has the same sign as r²SCAN+rVV10.", "zero_point_term_to_add_eV": {"r²SCAN+rVV10": -0.19}}], "notes": ["DFT's first path had no barrier, and ended on the surface, before anything left, at -1.86 eV from the reactants apart in r²SCAN+rVV10. It then tried the proposed paths whose products the potential put lower. That gave a path whose saddles and end reach -1.29 eV, and whose reaction energy, with any further reactions, is -0.30 eV. It was less sound or not clearly better, so this record gives the first. The first's reaction energy, with any further reactions, is +0.18 eV."], "states": {"about": "All of these are r²SCAN+rVV10's, unless a key names another method. An atom's number is its place in the cell, and a bonded neighbour is any atom within about 1.3 times the sum of the covalent radii, which at a saddle can be a mere contact. Energies count from the surface before the step, with any arriving gas far away. Stiff vibrations are the harmonic ones above 1300 cm⁻¹, of the atoms around the reacting bonds alone. A slab's gap and edges are those of the whole thin slab at its k-points, surface states and underside included, so they aren't the material's own. Where a molecule has no bound empty level, its LUMO is a state of its box. The dipole is the whole cell's, and is positive where its positive end is on top. Bader's charges are from VASP's smooth valence density, in basins that critic2 found, and in tests lay up to 0.23 e from those of our DFT code (about 6% of Si's, and 10% of H's). ", "in_order": [{"state": "the surface before the step", "is": "a minimum", "lengths_Å": {"O114–Zr94": 2.22, "O114–Zr97": 2.16}, "stiff_vibrations_per_cm": [3535, 3810], "bonded_neighbours_Å": {"Zr94": "O108 2.02, O90 2.06, O103 2.20, O86 2.21, O114 2.22, O78 2.24, O82 2.29", "Zr97": "O105 1.96, O92 2.07, O86 2.09, O114 2.16, O102 2.17, O81 2.22", "O114": "H117 0.96, Zr97 2.16, Zr94 2.22"}, "bader_charges_e": {"Zr94": 2.67, "Zr97": 2.64, "O114": -1.32}, "gap_eV": {"r²SCAN+rVV10": 4.39, "HSE06-D3(BJ)": 5.52}, "band_edges_from_the_vacuum_eV": {"r²SCAN+rVV10": {"highest_filled": -7.1, "lowest_empty": -2.71}, "HSE06-D3(BJ)": {"highest_filled": -7.86, "lowest_empty": -2.35}}, "dipole_e_Å": -0.02}, {"state": "the first arriving gas", "is": "a molecule of HF", "lengths_Å": {"F121–H122": 0.92}, "stiff_vibrations_per_cm": [4055], "bonded_neighbours_Å": {"F121": "H122 0.92", "H122": "F121 0.92"}, "bader_charges_e": {"F121": -0.77, "H122": 0.77}, "homo_lumo_gap_eV": {"r²SCAN+rVV10": 9.72, "HSE06-D3(BJ)": 10.73}}, {"state": "the second arriving gas", "is": "a molecule of HF", "lengths_Å": {"F123–H124": 0.92}, "stiff_vibrations_per_cm": [4055], "bonded_neighbours_Å": {"F123": "H124 0.92", "H124": "F123 0.92"}, "bader_charges_e": {"F123": -0.77, "H124": 0.77}, "homo_lumo_gap_eV": {"r²SCAN+rVV10": 9.72, "HSE06-D3(BJ)": 10.73}}, {"state": "the adsorbed complex", "is": "a minimum off the path, the lowest that was found with the gas whole, which may lie at another site", "energy_eV": -1.45, "lengths_Å": {"F123–H122": 1.49, "F121–H122": 0.98, "F123–H124": 1.02, "F121–Zr99": 2.57, "H124–O113": 1.43}, "stiff_vibrations_per_cm": [2186, 2992, 3419, 3817], "bonded_neighbours_Å": {"Zr99": "O107 1.97, O89 2.08, O88 2.12, O116 2.16, O103 2.18, O83 2.27, F121 2.57", "O113": "H119 0.97, Zr98 2.27, Zr93 2.34", "F121": "H122 0.98, Zr99 2.57", "H122": "F121 0.98", "F123": "H124 1.02", "H124": "F123 1.02"}, "bader_charges_e": {"Zr99": 2.67, "O113": -1.32, "F121": -0.82, "H122": 0.78, "F123": -0.79, "H124": 0.73, "sum over the atoms from the gas": -0.09}, "gap_eV": {"r²SCAN+rVV10": 4.39, "HSE06-D3(BJ)": 5.51}, "dipole_e_Å": -0.2, "other_bonds_since_the_reactants": "Zr99–F121 formed"}, {"state": "the path's start", "is": "no minimum, but the point from which DFT's free relaxation began, as the potential's search placed it", "energy_eV": -0.66, "lengths_Å": {"Zr97–F121": 3.82, "F123–H122": 1.71, "O114–H124": 2.31, "F121–H122": 0.94, "F123–H124": 0.93, "O114–Zr94": 2.28, "O114–Zr97": 2.21}}, {"state": "the path's end", "is": "a minimum", "energy_eV": -1.86, "lengths_Å": {"Zr97–F121": 2.1, "F123–H122": 0.99, "O114–H124": 1.0, "F121–H122": 1.42, "F123–H124": 1.61, "O114–Zr94": 2.5, "O114–Zr97": 2.39}, "stiff_vibrations_per_cm": [1619, 2763, 3200, 3550, 3653], "bonded_neighbours_Å": {"Zr94": "O90 2.01, O108 2.04, O86 2.16, O103 2.17, O78 2.20, O82 2.29, O114 2.50", "Zr97": "O105 2.00, O92 2.01, O86 2.15, O102 2.19, O81 2.29, O114 2.39, F121 2.10", "O114": "H117 0.98, H124 1.00, Zr97 2.39, Zr94 2.50", "F121": "Zr97 2.10", "H122": "F123 0.99", "F123": "H122 0.99", "H124": "O114 1.00"}, "bader_charges_e": {"Zr94": 2.67, "Zr97": 2.68, "O114": -1.37, "F121": -0.78, "H122": 0.76, "F123": -0.79, "H124": 0.71}, "gap_eV": {"r²SCAN+rVV10": 4.35, "HSE06-D3(BJ)": 5.47}, "dipole_e_Å": -0.23}, {"state": "the surface after the step", "is": "a minimum", "lengths_Å": {"Zr97–F121": 1.98}, "stiff_vibrations_per_cm": [3667], "bonded_neighbours_Å": {"Zr94": "O108 1.99, O90 2.01, O86 2.13, O103 2.15, O78 2.19, O82 2.25", "Zr97": "F121 1.98, O92 1.98, O105 2.00, O86 2.18, O102 2.19, O81 2.35", "F121": "Zr97 1.98"}, "bader_charges_e": {"Zr94": 2.65, "Zr97": 2.65, "F121": -0.74}, "gap_eV": {"r²SCAN+rVV10": 4.31, "HSE06-D3(BJ)": 5.44}, "band_edges_from_the_vacuum_eV": {"r²SCAN+rVV10": {"highest_filled": -7.3, "lowest_empty": -3.0}, "HSE06-D3(BJ)": {"highest_filled": -8.08, "lowest_empty": -2.65}}, "dipole_e_Å": -0.19}, {"state": "the first leaving gas", "is": "a molecule of HF", "lengths_Å": {"F123–H122": 0.92}, "stiff_vibrations_per_cm": [4044], "bonded_neighbours_Å": {"H122": "F123 0.92", "F123": "H122 0.92"}, "bader_charges_e": {"H122": 0.75, "F123": -0.75}, "homo_lumo_gap_eV": {"r²SCAN+rVV10": 9.72, "HSE06-D3(BJ)": 10.72}}, {"state": "the second leaving gas", "is": "a molecule of H₂O", "lengths_Å": {"O114–H124": 0.96}, "stiff_vibrations_per_cm": [1638, 3784, 3887], "bonded_neighbours_Å": {"O114": "H117 0.96, H124 0.96", "H124": "O114 0.96"}, "bader_charges_e": {"O114": -1.23, "H124": 0.63}, "homo_lumo_gap_eV": {"r²SCAN+rVV10": 7.19, "HSE06-D3(BJ)": 7.95}}]}, "structures": {"about": "Positions in Å of the reacting groups and the atoms that hold them, with the vacuum along +z. The minima and saddles are r²SCAN+rVV10's. The slab is periodic in its plane, so two bonded atoms may be printed a cell apart.", "the path's start": "O78 0.89 3.55 13.72; O81 2.78 6.52 14.25; O82 2.77 1.29 14.24; O86 3.22 3.98 14.58; O90 -0.04 1.77 15.35; O92 5.07 6.99 15.36; Zr94 1.72 2.79 15.66; Zr97 3.80 5.46 15.92; O102 5.62 4.38 16.47; O103 0.51 4.44 16.46; O105 2.40 6.51 16.80; O108 2.49 1.32 16.81; O114 2.95 3.89 17.23; H117 3.61 3.23 17.46; F121 4.30 6.06 19.66; H122 3.66 5.51 20.07; F123 2.49 4.30 20.34; H124 2.41 3.99 19.47", "the path's end": "O78 0.92 3.53 13.67; O81 2.81 6.55 14.23; O82 2.75 1.29 14.24; O86 3.22 3.99 14.69; O90 -0.03 1.75 15.31; O92 5.09 7.02 15.27; Zr94 1.67 2.79 15.60; Zr97 3.90 5.57 15.99; O102 5.63 4.30 16.37; O103 0.51 4.44 16.39; O105 2.24 6.42 16.71; O108 2.60 1.44 16.82; O114 2.97 3.90 17.42; H117 3.35 3.02 17.62; F121 4.60 6.22 17.86; H122 3.75 5.82 18.92; F123 3.09 5.36 19.50; H124 2.77 4.36 18.29"}, "run_times": ["search for the step's paths with the learned potential PET-MAD and D3(BJ) (124 atoms): 3,925 s on 16 vCPUs (AMD EPYC).", "starts for a second search with the learned potential PET-MAD and D3(BJ) (124 atoms): 391 s on 8 vCPUs (AMD EPYC).", "searches for saddles and their ends with a learned potential, and not DFT (124 atoms): 39 s on one shared H100.", "single points on a second search's paths with the learned potential PET-MAD and D3(BJ) (124 atoms): 182 s on 4 vCPUs (Intel Xeon).", "r²SCAN+rVV10 relaxation in VASP, with the learned potential PET-MAD choosing the steps, 22 runs (119 to 124 atoms): 328 to 913 s each on 32 vCPUs (AMD EPYC, Intel Xeon).", "r²SCAN+rVV10 single point in VASP, after a rough start in RPBE, 27 runs (119 to 124 atoms): 214 to 393 s each on 32 vCPUs (AMD EPYC, Intel Xeon).", "r²SCAN+rVV10 relaxation of a molecule in VASP, with the learned potential PET-MAD choosing the steps, 5 runs (2 to 3 atoms): 52 to 112 s each on 8 vCPUs (AMD EPYC, Intel Xeon).", "r²SCAN+rVV10 single point of a molecule in VASP, after a rough start in RPBE, 5 runs (2 to 3 atoms): 66 to 114 s each on 8 vCPUs (AMD EPYC, Intel Xeon).", "r²SCAN+rVV10 search for saddles and their ends in VASP, with the learned potential PET-MAD choosing the steps, 2 runs (124 atoms): 1,484 to 2,799 s each on 32 vCPUs (AMD EPYC, Intel Xeon).", "search for the lowest product with the learned potential PET-MAD and D3(BJ), 2 runs (122 to 124 atoms): 317 to 367 s each on 16 vCPUs (AMD EPYC).", "first guesses at the step's saddles with the learned potential PET-MAD and D3(BJ) (122 atoms): 234 s on 16 vCPUs (Intel Xeon).", "relaxations with a learned potential, and not DFT (119 atoms): 31 s on one shared H100.", "checks of the proposed structures with the learned potential PET-MAD and D3(BJ) (122 atoms): 28 s on 8 vCPUs (Intel Xeon).", "relaxations with the learned potential PET-MAD and D3(BJ) (119 atoms): 31 s on 8 vCPUs (Intel Xeon).", "rev-vdW-DF2 single point in VASP, after a rough start in RPBE, 12 runs (119 to 124 atoms): 209 to 358 s each on 16 vCPUs (AMD EPYC, Intel Xeon).", "RPBE single point in VASP, after a rough start in RPBE, 12 runs (119 to 124 atoms): 168 to 296 s each on 16 vCPUs (AMD EPYC, Intel Xeon).", "HSE06-D3(BJ) single point in VASP, after a rough start in RPBE, 12 runs (119 to 124 atoms): 595 to 1,309 s each on 32 vCPUs (AMD EPYC).", "rev-vdW-DF2 single point of a molecule in VASP, after a rough start in RPBE, 5 runs (2 to 3 atoms): 31 to 41 s each on 8 vCPUs (AMD EPYC, Intel Xeon).", "RPBE single point of a molecule in VASP, after a rough start in RPBE, 5 runs (2 to 3 atoms): 14 to 28 s each on 8 vCPUs (AMD EPYC, Intel Xeon).", "HSE06-D3(BJ) single point of a molecule in VASP, after a rough start in RPBE, 5 runs (2 to 3 atoms): 20 to 35 s each on 8 vCPUs (AMD EPYC, Intel Xeon).", "r²SCAN+rVV10 force constants by finite differences in VASP, 10 runs (119 to 124 atoms): 3,466 to 11,073 s each on 32 vCPUs (AMD EPYC, Intel Xeon).", "r²SCAN+rVV10 force constants by finite differences in VASP, 5 runs (2 to 3 atoms): 220 to 646 s each on 8 vCPUs (AMD EPYC, Intel Xeon)."]}